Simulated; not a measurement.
{"subject": "Segregation of B to the coincidence interface of Rh(111) with two sheets of graphene", "series": ["Guests at the coincidence interface of Rh(111) with two sheets of graphene, in which the guest changes", "B at the interfaces of Rh (fcc), in which the other material or the faces that meet changes"], "method": "Plane-wave PAW r²SCAN+rVV10, at a cutoff of 450 eV, with no spin–orbit coupling, zero-point energy or entropy. The periodic cell has 155 sites and one guest for every 0.81 nm² of the interface, 9.7 Å from its images. Its size is fixed, and its second interface, whose atoms are held, is 15.8 Å away across the Rh. The learned potential PET-MAD proposed forms at the interface from 80 starts. r²SCAN+rVV10 relaxed 9 of those forms, mostly the likeliest to be lowest. The perfect crystal, in a cell of 108 sites, was searched likewise. The starts had the guest both on sites and in holes, and an atom that it replaces goes to the perfect crystal. A guest beside a vacancy wasn't tried, and a large one may lie lower there. Nor was it tried on the sites of the C or inside that, where it may lie lower. Relaxations ran to 0.015 eV/Å, looser than the program's default, on 6 k-points with a Gaussian smearing of 0.25 eV. Each energy is a single point on 35 k-points, at a smearing of 0.15 eV, with a search for lower electronic states, extrapolated to no smearing. In those the program solves a few k-points and interpolates to the rest, which isn't its default, and the search's trials take a coarser mesh. The other cells' meshes are about as dense. The other methods are such single points on r²SCAN+rVV10's lowest structures, scaled to their own volume of Rh: rev-vdW-DF2 (390 eV, lengths × 1.0064) and RPBE+D4 (390 eV, lengths × 0.995). Neighbours are an element's atoms up to 1.25 times as far as its nearest. A segregation energy is a form's energy less that of the guest's lowest form in the perfect crystal, so a negative one means that the interface binds it. Whether the guest would dissolve or precipitate isn't tested.", "known_errors": "In our tests on 6 cases at interfaces, twice the area moved the lowest segregation energy by 0.04 eV on average (8% of the mean size, and at most 0.11 eV), and the change in the work of separation by 0.07 eV on average (8% of the mean size, and at most 0.18 eV). Harder searches on other potentials found a form over 0.05 eV lower, in the bulk or at the interface, in none of 20 random cases, and on the faces in 4 of 20. None of those tests had a compound wire or SiO2. ", "lab_check": "Too few measurements could be compared to pass or fail our segregation energies at interfaces. Against the only one, a loosely measured enthalpy at Al's interface with Al₂O₃, r²SCAN bound the guest too weakly, by 57% of the measured size.", "clean_interface": {"method": "r²SCAN+rVV10", "surface_cells_of_wire_and_partner": [13, 16], "angle_between_their_shortest_lattice_vectors_deg": 13.9, "wire_strain_percent": 0, "partner_principal_strains_percent": [-1.6, -1.6], "wire_thickness_A": 15.8, "partner_thickness_A": 6.4, "wire_atoms_in_a_full_layer": 13, "wire_atoms_added_at_the_interface": 0, "wires_outer_layers": [{"atoms": 13, "spacing_from_the_partners_first_layer_A": 3.16}], "pairs_across_the_interface": {"Rh-C": {"shortest_A": 2.91}}, "work_of_separation_J_m2": 0.61, "work_of_parting_one_layer_within_the_wire_J_m2": 5.23, "found_by": "learned potentials' searches over translations and the number of the wire's atoms, with the lowest forms relaxed in r²SCAN+rVV10. The orientation and termination were chosen, and the interface was kept sharp."}, "doubts": ["Some of these results are doubtful; see the notes after them."], "in_the_perfect_crystal": [{"form": "interstitial", "r²SCAN+rVV10": {"nearest_site_of_the_clean_cell_A": 1.89, "guest_to_neighbours_A": {"Rh": [2.02, 2.02, 2.02, 2.02, 2.02, 2.02]}, "guest_Voronoi_volume_A3": 8.3, "largest_move_of_the_host_A": 0.13, "guest_Bader_charge_e": 0.32}}, {"form": "in place of Rh", "r²SCAN+rVV10": {"site_without_the_guest": {"neighbours": "12 Rh at a mean 2.68 Å", "Voronoi_volume_A3": 13.6}, "guest_off_that_site_A": 1.14, "guest_to_neighbours_A": {"Rh": [2.05, 2.05, 2.05, 2.05]}, "guest_Voronoi_volume_A3": 12.2, "largest_move_of_the_host_A": 0.05, "guest_Bader_charge_e": 0.3, "above_the_lowest_eV": 1.28}}], "at_the_interface": [{"form": "interstitial, 2.4 Å from the plane", "such_places_per_nm2": 3.71, "r²SCAN+rVV10": {"nearest_site_of_the_clean_cell_A": 1.72, "guest_to_neighbours_A": {"Rh": [2.03, 2.05, 2.05, 2.08, 2.08, 2.1]}, "guest_Voronoi_volume_A3": 8.8, "largest_move_of_the_host_A": 0.48, "guest_Bader_charge_e": 0.3, "segregation_energy_eV": -0.49}}, {"form": "interstitial, 2.5 Å from the plane", "such_places_per_nm2": 3.71, "r²SCAN+rVV10": {"nearest_site_of_the_clean_cell_A": 1.76, "guest_to_neighbours_A": {"Rh": [2.01, 2.01, 2.01, 2.05, 2.08, 2.08]}, "guest_Voronoi_volume_A3": 8.5, "largest_move_of_the_host_A": 0.29, "guest_Bader_charge_e": 0.33, "segregation_energy_eV": -0.35}}, {"form": "interstitial, 2.5 Å from the plane", "such_places_per_nm2": 3.71, "r²SCAN+rVV10": {"nearest_site_of_the_clean_cell_A": 1.76, "guest_to_neighbours_A": {"Rh": [2.01, 2.01, 2.01, 2.06, 2.07, 2.09]}, "guest_Voronoi_volume_A3": 8.5, "largest_move_of_the_host_A": 0.3, "guest_Bader_charge_e": 0.34, "segregation_energy_eV": -0.33}}, {"form": "interstitial, 2.5 Å from the plane", "such_places_per_nm2": 3.71, "r²SCAN+rVV10": {"nearest_site_of_the_clean_cell_A": 1.74, "guest_to_neighbours_A": {"Rh": [2.01, 2.01, 2.01, 2.06, 2.07, 2.09]}, "guest_Voronoi_volume_A3": 8.5, "largest_move_of_the_host_A": 0.32, "guest_Bader_charge_e": 0.33, "segregation_energy_eV": -0.33}}, {"form": "interstitial, 2.5 Å from the plane", "such_places_per_nm2": 1.24, "r²SCAN+rVV10": {"nearest_site_of_the_clean_cell_A": 1.79, "guest_to_neighbours_A": {"Rh": [2.01, 2.01, 2.01, 2.07, 2.07, 2.07]}, "guest_Voronoi_volume_A3": 8.4, "largest_move_of_the_host_A": 0.25, "guest_Bader_charge_e": 0.34, "segregation_energy_eV": -0.31}}, {"form": "interstitial, 0.6 Å from the plane", "such_places_per_nm2": 3.71, "r²SCAN+rVV10": {"nearest_site_of_the_clean_cell_A": 1.82, "guest_to_neighbours_A": {"Rh": [1.94, 1.94, 1.95], "C": [2.44, 2.68, 2.85, 2.86]}, "guest_Voronoi_volume_A3": 12.5, "largest_move_of_the_host_A": 0.23, "guest_Bader_charge_e": 0.46, "segregation_energy_eV": 0.19}}], "lowest_form": {"segregation_energy_eV": {"r²SCAN+rVV10": -0.49, "rev-vdW-DF2": -0.38, "RPBE+D4": -0.75}, "agreement": "The methods agree on the sign. In r²SCAN+rVV10, rev-vdW-DF2 and RPBE+D4 the interface binds the guest. They span 0.37 eV, or 49% of the largest."}, "structure": {"about": "The lowest form at the interface, relaxed in r²SCAN+rVV10, in Å, from the guest outwards. The interface is normal to z.", "cell": [[9.375, 2.32, 0.0], [-6.696, 6.959, 0.0], [0.0, 0.0, 22.198]], "atoms": "B 0.00 0.00 0.00; Rh -1.43 0.84 1.18; Rh 0.00 -1.61 1.26; Rh 1.45 0.89 1.13; Rh -1.38 -0.77 -1.35; Rh 1.38 -0.76 -1.35; Rh 0.00 1.62 -1.34; Rh -2.72 -1.54 0.82; Rh 2.73 -1.53 0.83; Rh 0.00 3.18 0.84; Rh 0.00 -3.04 -1.29; Rh -2.66 1.58 -1.30; Rh 2.68 1.58 -1.31; Rh 0.00 0.04 -3.53; C -1.03 0.33 3.43; C -0.68 -1.06 3.42; C -0.01 1.31 3.50; C 1.36 0.91 3.45; C 0.68 -1.45 3.53; C 1.70 -0.47 3.55; Rh -1.35 -3.83 0.81; Rh 1.37 -3.84 0.81; Rh -4.04 0.80 0.80; Rh -2.67 3.14 0.80; Rh 4.05 0.80 0.80; Rh 2.69 3.17 0.81; Rh 2.68 -3.05 -1.34; Rh -2.67 -3.06 -1.36; Rh -4.01 -0.73 -1.35; Rh 4.02 -0.73 -1.35; Rh 1.34 3.90 -1.34; Rh -1.34 3.90 -1.35; Rh 1.33 -2.29 -3.51; Rh -1.33 -2.29 -3.52; Rh -2.68 0.05 -3.52; Rh 2.68 0.05 -3.52; Rh 1.35 2.35 -3.51; Rh -1.35 2.35 -3.51; C -2.35 0.71 3.80; C -1.68 -2.01 3.75; C -0.33 2.64 3.80; C 2.36 1.87 3.74; C 1.01 -2.78 3.89; C 3.02 -0.85 3.83; C -3.35 -0.26 3.92; C -3.01 -1.62 3.87; C -2.67 2.05 4.02; C -1.67 3.02 3.99; C -1.34 -3.36 3.94; C 0.67 3.60 3.92; C 2.02 3.22 3.90; C 0.00 -3.74 4.00; C 3.69 1.48 3.89; C 4.02 0.12 3.90; Rh 5.36 -1.52 0.80; C 2.34 -3.16 4.06; C 3.35 -2.20 4.01; Rh -5.35 1.59 -1.34; Rh 4.01 -2.28 -3.52; Rh -4.02 2.36 -3.51; Rh 0.00 -1.51 -5.71; Rh -1.34 0.80 -5.72; Rh 1.34 0.81 -5.72; C -4.68 0.12 4.02; C -4.01 2.44 4.15; Rh -5.35 0.04 -3.51; Rh 5.36 0.04 -3.52; Rh -2.68 -1.52 -5.72; Rh 2.68 -1.52 -5.72; Rh 0.00 3.13 -5.72; C -5.02 1.48 4.11; C 5.36 -0.26 3.98; C 4.69 -2.58 4.07; C 0.32 -0.17 6.93; Rh -1.34 -3.83 -5.71; Rh 1.34 -3.83 -5.71; Rh 4.02 0.80 -5.71; C -0.01 1.19 6.93; Rh -4.02 0.80 -5.71; Rh 2.68 3.13 -5.71; Rh -2.67 3.12 -5.72; C 1.67 -0.56 6.93; C 5.69 -1.62 4.02; C -0.67 -1.13 7.18; C 1.00 2.16 6.93; C 2.68 0.41 6.93; C -1.34 1.57 7.18; C 2.34 1.77 6.93; C -2.00 -0.74 7.37; C 2.00 -1.90 7.18; C -2.33 0.61 7.38; C -6.36 1.86 4.07; C -0.33 -2.47 7.38; Rh 6.70 -2.29 -3.52; Rh -6.69 2.35 -3.51; C 1.00 -2.86 7.37; Rh 5.36 -1.51 -5.71; C 0.66 3.50 7.18; Rh -1.34 -0.74 -7.91; Rh 1.34 -0.74 -7.91; Rh 0.00 1.57 -7.92; C -1.67 2.92 7.37; C 4.01 0.03 7.18; C 7.03 -2.00 4.02; C -0.67 3.88 7.38; C -3.02 -1.70 7.64; C 3.33 -2.28 7.38; Rh 0.01 -3.06 -7.91; C -1.33 -3.46 7.64; Rh 2.67 1.58 -7.91; Rh -2.68 1.57 -7.92; C -3.69 0.98 7.63; C 4.33 -1.32 7.37; C -4.38 -1.32 7.38; C -2.69 -3.07 7.69; C -4.71 0.02 7.37; C -3.01 3.32 7.63; Rh -2.68 -3.06 -7.91; Rh 4.01 -0.74 -7.91; Rh 2.68 -3.06 -7.92; Rh -4.02 -0.74 -7.91; Rh 1.34 3.90 -7.91; Rh -1.35 3.89 -7.91; C -4.02 2.35 7.66; C -6.04 0.41 7.18; C 5.67 -1.72 7.64; Rh -5.36 1.58 -7.91; C -5.38 2.74 7.63; C -6.38 1.75 7.38; Rh -0.01 0.02 -10.08; Rh -0.01 -1.50 9.97; Rh -1.33 0.81 9.97; Rh 1.33 0.80 10.00; Rh -2.71 -1.51 9.90; Rh -1.35 -2.30 -10.08; Rh 2.66 -1.51 9.97; Rh 2.69 0.03 -10.08; Rh 1.34 -2.30 -10.09; Rh 1.33 2.36 -10.08; Rh 0.01 3.11 9.97; Rh -1.36 2.35 -10.09; Rh -2.69 0.02 -10.10; Rh -1.33 -3.82 9.90; Rh 1.32 -3.85 9.89; Rh -4.01 0.80 9.89; Rh -2.69 3.14 9.89; Rh 3.99 0.79 9.97; Rh 2.67 3.10 9.97; C -7.71 2.14 7.37; Rh 4.03 -2.29 -10.09; Rh -4.02 2.35 -10.09; Rh 5.36 -1.54 9.90; Rh 5.36 0.03 -10.08; Rh -5.35 0.04 -10.09; Rh 6.69 -2.28 -10.08; Rh -6.71 2.36 -10.10"}, "notes_on_the_results": {"doubts": ["In RPBE+D4, at the interface, the program questioned a state or an energy (dispersion_reference_change)."]}, "run_times": ["r²SCAN+rVV10 stresses of the perfect crystal, for its lattice, in the DFT code (1 atoms): 10 s on 16 vCPUs (AMD EPYC).", "relaxations with the learned potential PET-MAD, which propose the guest's sites, 2 runs (108 to 155 atoms): 66 to 1,050 s each on 16 vCPUs (AMD EPYC).", "r²SCAN+rVV10 relaxation, 16 runs (108 to 156 atoms): 190 to 1,967 s each on 8 vCPUs (AMD EPYC, Intel Xeon).", "r²SCAN+rVV10 single point, with a search for lower electronic states, in the DFT code, 10 runs (108 to 156 atoms): 329 to 6,192 s each on 16 vCPUs (AMD EPYC, Intel Xeon, Intel Xeon 6975P-C, Intel Xeon Platinum 8259CL).", "rev-vdW-DF2 stresses of the perfect crystal, for its lattice, in the DFT code (1 atoms): 8 s on 16 vCPUs (AMD EPYC).", "rev-vdW-DF2 single point, with a search for lower electronic states, in the DFT code, 2 runs (109 to 156 atoms): 196 to 612 s each on 16 vCPUs (AMD EPYC, Intel Xeon).", "rev-vdW-DF2 single point, with a search for lower electronic states, in the DFT code, 2 runs (108 to 155 atoms): 19 s each on one H200.", "RPBE+D4 stresses of the perfect crystal, for its lattice, in the DFT code (1 atoms): 10 s on 16 vCPUs (AMD EPYC).", "RPBE+D4 single point, with a search for lower electronic states, in the DFT code, 2 runs (109 to 156 atoms): 302 to 857 s each on 16 vCPUs (Intel Xeon, Intel Xeon Platinum 8488C).", "RPBE+D4 single point, with a search for lower electronic states, in the DFT code, 2 runs (108 to 155 atoms): 18 s each on one H200."]}